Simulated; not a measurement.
{"formula": "Sm(SeO3)Cl", "space_group": "Pnma", "property": "surface energy and band edges", "of": {"face": "(1 0 1)", "termination": "O, with Se at 0.82 Å beneath it as cut"}, "method": {"name": "r²SCAN on a slab, with HSE06 for the band edges that are marked so", "program": "our DFT code", "known_error": "In our tests on ten faces, ionisation energies were on average 0.4 eV off in HSE06 and 0.8 in r²SCAN, and up to 1.1 and 1.7 too low (MgO), and seven faces' affinities 0.3 and 0.4 eV off on average, and up to 0.9 and 1.2; the surface energy is untested."}, "notes": ["The band edges are the crystal's own, and leave out the face's states in the gap.", "The cut isn't flat, but goes round some atoms.", "The cut breaks 2.4 Sm–Cl (2.79 Å) and 2.4 Sm–O (2.27 Å) bonds per nm², for the two new faces together.", "The band edges leave out the 4f levels of Sm, which may really lie in the gap and set the ionisation energy or the affinity.", "The slab is bare and stoichiometric. A learned potential (PET-OMat) chose its cut and starting positions, from which r²SCAN relaxed it, with its middle held. A reconstruction may have been missed.", "The remaining notes are on the crystal's structure and ground state.", "Sm is calculated as trivalent, with its 4f electrons held in the core, so their moment and levels are left out. Its PAW file is pslibrary's, regenerated with an added f projector that was set by agreement with VASP.", "Sm's empty 4f level may really lie below the conduction band, and narrow the gap.", "The gap in r²SCAN is usually too narrow, unless a real 4f level lies inside it."], "structure": {"cell": {"a": 7.38, "b": 7.104, "c": 8.974}, "sites": [["Sm", "4c", 0.1087, 0.25, 0.0382], ["Se", "4c", 0.213, 0.25, 0.6308], ["Cl", "4c", 0.4438, 0.25, 0.1823], ["O", "4c", 0.2519, 0.25, 0.8145], ["O", "8d", 0.143, 0.5754, 0.0688]], "relaxed_in": "r²SCAN", "starting_structure": "a calculated one from the Materials Project", "slab": {"atoms": 72, "thickness_A": 17.1, "surface_cell": {"a": 7.1, "b": 11.62, "gamma": 90.0}}}, "values": {"surface_energy_J_per_m2": 0.5, "ionisation_energy_eV": 7.85, "electron_affinity_eV": 2.83, "ionisation_energy_hse06_eV": 8.49, "electron_affinity_hse06_eV": 2.44, "gap_at_face_eV": 4.28, "filled_surface_states_above_valence_top_eV": 0.75, "tensile_surface_stress_averaged_over_directions_N_per_m": 0.6, "outer_atoms_move_out_from_slab_middle_A": {"O": -0.14}}, "ground_state": {"method": "r²SCAN", "program": "our DFT code", "energy_above_hull_meV_per_atom": 0, "magnetic_order_without_4f_moments": "none"}, "run_times": {"this_property": ["The learned potential PET-OMat, first guess at the structure, which DFT may not use (24 atoms): 13 s on 4 vCPUs (AMD EPYC).", "The learned potential PET-OMat, screening and relaxations of candidate slabs, 3 runs (at most 128 atoms): from 3.3 min (1 face) to 12 min (13 faces) on 16 vCPUs (AMD EPYC), summing to 19 min.", "Our DFT code, r²SCAN relaxation in a fixed cell, 6 runs (cell with vacuum): from 29 s (48 atoms, 6 k-points, 6 steps) to 60 s (72 atoms, 6 k-points, 7 steps) on 16 vCPUs (AMD EPYC), summing to 4.5 min.", "Our DFT code, r²SCAN single point, 7 runs (cell with vacuum): from 9 s (48 atoms, 9 k-points) to 34 s (72 atoms, 6 k-points) on 16 vCPUs (AMD EPYC), summing to 2.5 min.", "Our DFT code, r²SCAN single point, 5 runs: from 15 s (24 atoms, 3×3×3 k-mesh) to 34 s (48 atoms, 4 k-points, cell with vacuum) on 4 vCPUs (AMD EPYC), summing to 2.0 min.", "Our DFT code, r²SCAN single point with band energies, 3 runs (72 atoms, cell with vacuum): from 39 s to 67 s (both of those: 9 k-points, bands at 16 k-points) on 16 vCPUs (AMD EPYC), summing to 2.4 min.", "Our DFT code, r²SCAN single point with band energies (24 atoms, 3×3×3 k-mesh, bands at 1 k-point): 14 s on 4 vCPUs (AMD EPYC).", "Our DFT code, HSE06 single point with band energies (24 atoms, 3×3×3 k-mesh, bands at 3 k-points): 3.6 min on 16 vCPUs (AMD EPYC).", "Our DFT code, HSE06 single point, 3 runs (48 atoms, 4 k-points, cell with vacuum): 18 to 82 min each on 16 vCPUs (AMD EPYC), summing to 2.0 h.", "Together these used 41 vCPU-hours.", "These runs were for 3 cuts of its faces together."]}}